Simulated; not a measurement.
{"property": "core-level binding energies and their shifts (XPS)", "molecule": "HNEtMe", "molecule_name": "ethylmethylamine", "structure_from": "One conformer of a single free molecule, which r²SCAN+rVV10 in our DFT code relaxed from the learned potential OrbMol's. Some such vapours are largely dimers, and some of these compounds may never have been made.", "series": ["Core levels of the secondary amines, as free molecules, changing the alkyl groups"], "definition": "A binding energy is the energy that takes one electron out of that atom's core shell, with the other electrons relaxed and the nuclei held, as in the main line of an X-ray photoelectron spectrum (XPS). It counts from the vacuum level. A shift is this line less the other, so that a positive one is a higher binding energy. Its initial-state part is the change in the depth of the shell's Kohn–Sham level without a hole, and its final-state part is the rest, which is negative where the hole is better screened. Satellites, multiplets and vibrations are left out.", "method": "Plane-wave PAW DFT in VASP 6.6.1, in r²SCAN, HSE06, RPBE and PBEsol, all on that one structure, with a cutoff of 450 eV, real-space projectors, Gaussian smearing of 0.05 eV and a cube 16 Å wide, with the Coulomb kernel cut off. The PAW files are C, N_GW and H. Each energy is the difference of two self-consistent total energies, with and without the hole (ΔSCF). The hole is spherical and has no spin, and the rest of the core is frozen. The runs have no spin. The electron leaves the molecule. With a hole the bands' fillings are held, with few or no empty bands, so VASP's warnings of too few bands and of their order are expected. The energy is minimised until a step gains under 3 meV, or for at most 40 steps (twice, if those still gain over 30), in PBEsol from the ground state's orbitals, and then in each other functional from the last one's. That aims at the state which grows out of the ground state, though where the hole pulls an empty level down, electrons can drift into it. Charges are Bader's, from critic2, and count the hole's own. They're only a rough guide to a shift, since a hole makes its atom's basin swell, and the border between two atoms of one element moves easily.", "scale": "The calculation gives only differences, so each functional is made to match one measured line of each element, which no shift depends on: C 1s at 290.84 eV in CH4 gas (as given by Wang and Chong, 2025); N 1s at 405.52 eV in NH3 gas (as given by Jana and Herbert, 2023).", "known_errors": "Our lab check was on free molecules. r²SCAN missed 90 measured shifts between two gases or two atoms of one by 0.14 eV on average, or 7% of their mean size (HSE06 by 0.16 eV, RPBE by 0.21 eV and PBEsol by 0.17 eV), and by 0.8 at most, and had the right sign in 86 of the 86 of 0.2 eV or more. That met our own marks. On the molecules by which we chose the PAW files, r²SCAN's shifts differed on average from those of all-electron PySCF, whose whole core relaxes, by 0.05 eV for C (1%; 10 molecules; 0.03 eV in the final-state part alone) and 0.04 eV for N (1%; 8 molecules; 0.02 eV in the final-state part alone). A line also depends on its structure: bonds 0.02 Å shorter moved one molecule's Hf 4f by 0.22 eV.", "second_code": "PySCF repeated the shifts on the same structures, also with a spherical hole that has no spin, but always in the line's own shell, and with the whole core relaxed. Its r²SCAN has all electrons, scalar relativity (X2C), and Dyall's triple-zeta basis, with its core functions on the hole's atom. That missed 84 of our check's measured shifts by 0.14 eV on average, or 7%, where VASP's r²SCAN missed them by 0.13. Its CCSD(T) correlates the valence of a Hartree–Fock state, in which our own script holds the hole as a fixed potential. It has no relativity, and def2-TZVP, which is uncontracted on the hole's atom. That missed 59 of our check's measured shifts by 0.07 eV on average, or 3%, where VASP's r²SCAN missed them by 0.10.", "lines": [{"line": "C 1s", "atom": "C1", "which_is": "C bonded to 3 H and C", "atoms_like_it_with_itself": 1, "bond_lengths_ang": {"H": [1.09, 1.09, 1.09], "C": [1.52]}, "binding_energy_eV": {"r²SCAN": 290.59, "HSE06": 290.6, "RPBE": 290.56, "PBEsol": 290.62}, "shifts": [{"from": "free CH4's C bonded to 4 H", "eV": {"r²SCAN": -0.25, "HSE06": -0.24, "RPBE": -0.28, "PBEsol": -0.22}, "initial-state_part_in_r²SCAN_eV": 0.23, "final-state_part_in_r²SCAN_eV": -0.48}], "that_shift_in_PySCF": {"eV": {"r²SCAN": -0.25, "CCSD(T)": -0.25}}, "in_r²SCAN": {"bader_charge_without_and_with_the_hole_e": [0.05, -1.08]}}, {"line": "C 1s", "atom": "C2", "which_is": "C bonded to 2 H, N and C", "atoms_like_it_with_itself": 1, "bond_lengths_ang": {"H": [1.1, 1.11], "N": [1.45], "C": [1.52]}, "binding_energy_eV": {"r²SCAN": 291.32, "HSE06": 291.35, "RPBE": 291.26, "PBEsol": 291.36}, "shifts": [{"from": "free CH4's C bonded to 4 H", "eV": {"r²SCAN": 0.48, "HSE06": 0.51, "RPBE": 0.42, "PBEsol": 0.52}, "initial-state_part_in_r²SCAN_eV": 1.11, "final-state_part_in_r²SCAN_eV": -0.63}], "that_shift_in_PySCF": {"eV": {"r²SCAN": 0.46, "CCSD(T)": 0.46}}, "in_r²SCAN": {"bader_charge_without_and_with_the_hole_e": [0.43, -0.73]}}, {"line": "N 1s", "atom": "N3", "which_is": "N bonded to H and 2 C", "atoms_like_it_with_itself": 1, "bond_lengths_ang": {"H": [1.01], "C": [1.45, 1.45]}, "binding_energy_eV": {"r²SCAN": 404.64, "HSE06": 404.65, "RPBE": 404.61, "PBEsol": 404.74}, "shifts": [{"from": "free NH3's N bonded to 3 H", "eV": {"r²SCAN": -0.88, "HSE06": -0.87, "RPBE": -0.91, "PBEsol": -0.78}, "initial-state_part_in_r²SCAN_eV": 0.14, "final-state_part_in_r²SCAN_eV": -1.02}], "that_shift_in_PySCF": {"eV": {"r²SCAN": -0.87, "CCSD(T)": -0.84}}, "in_r²SCAN": {"bader_charge_without_and_with_the_hole_e": [-1.15, -1.12]}}, {"line": "C 1s", "atom": "C4", "which_is": "C bonded to 3 H and N", "atoms_like_it_with_itself": 1, "bond_lengths_ang": {"H": [1.09, 1.09, 1.1], "N": [1.45]}, "binding_energy_eV": {"r²SCAN": 291.31, "HSE06": 291.33, "RPBE": 291.26, "PBEsol": 291.32}, "shifts": [{"from": "free CH4's C bonded to 4 H", "eV": {"r²SCAN": 0.47, "HSE06": 0.49, "RPBE": 0.42, "PBEsol": 0.48}, "initial-state_part_in_r²SCAN_eV": 0.91, "final-state_part_in_r²SCAN_eV": -0.44}], "that_shift_in_PySCF": {"eV": {"r²SCAN": 0.46, "CCSD(T)": 0.5}}, "in_r²SCAN": {"bader_charge_without_and_with_the_hole_e": [0.4, -0.73]}}], "agreement_of_the_functionals": {"shifts_whose_sign_they_agree_on": 4, "shifts_whose_sign_they_disagree_on": 0, "their_mean_span": "0.09 eV, or 18% of the shifts' mean size"}, "structure": {"about": "In Å. The atoms with lines are numbered.", "atoms": ["C1 0.00 0.00 0.00", "C2 1.38 -0.58 0.22", "N3 2.40 0.45 0.13", "C4 3.73 -0.05 0.42", "H -0.76 -0.78 0.04", "H -0.06 0.49 -0.97", "H -0.24 0.74 0.77", "H 1.42 -1.12 1.19", "H 1.60 -1.33 -0.55", "H 2.17 1.20 0.78", "H 4.03 -0.76 -0.36", "H 4.45 0.77 0.40", "H 3.82 -0.56 1.39"]}, "run_times": ["a molecule's ground state and core hole in PySCF, in r²SCAN, 4 runs (13 atoms): 79 to 152 s each on 16 vCPUs (AMD EPYC, Intel Xeon).", "a molecule's ground state and core hole in PySCF, in CCSD(T), 4 runs (13 atoms): 181 to 224 s each on 16 vCPUs (AMD EPYC, Intel Xeon)."]}